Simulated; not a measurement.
{"formula": "CoTa2F12", "space_group": "P-1", "property": "magnetic ground state among collinear orders", "method": {"name": "r²SCAN+U+rVV10 (U = 2.3 eV on Co)", "program": "dft", "known_error": "On oxides and halides with a U in our tests, it told rightly whether a magnet has a net moment or is an antiferromagnet in 158 of 184, missed measured ordered moments by 0.3 μB on average, and gave an order to 10 of 11 that really have none. Its competing phases and elements may have used one too. Put on one zero, their energies agreed within 0.13 meV per atom in nine of ten, but about one magnetic run in fifty ended in another state."}, "notes": ["The moments are spins alone, and a site's is that within a sphere whose radius is about 0.4 of its atom's shortest bond.", "The values with spin–orbit coupling rest on a further run, with no atom moved and the spins started along c. All the others leave it out.", "In our tests on five chlorides and bromides, the gap in r²SCAN with a U was up to 1.5 eV too narrow. We have tested no fluoride, whose gap may be several eV too narrow."], "caution": "Some of these results are doubtful; see the notes after them.", "structure": {"cell": {"a": 4.928, "b": 5.356, "c": 8.701, "alpha": 74.64, "beta": 90.34, "gamma": 63.88}, "sites": [["Co", "1a", 0, 0, 0], ["Ta", "2i", 0.2627, 0.5161, 0.7289], ["F", "2i", 0.0299, 0.263, 0.4502], ["F", "2i", 0.0078, 0.7377, 0.8673], ["F", "2i", 0.0664, 0.2644, 0.8028], ["F", "2i", 0.4536, 0.7413, 0.0673], ["F", "2i", 0.4541, 0.7503, 0.7096], ["F", "2i", 0.463, 0.7359, 0.3708]], "relaxed_in": "r²SCAN+U+rVV10 (U = 2.3 eV on Co)", "starting_structure": "a guess, made by putting other elements into another crystal's structure, and relaxing or resizing it with learned potentials"}, "values": {"magnetic_order": "ferromagnetic", "kind_of_order_is_decided_in_this_method": false, "net_moment_μB_per_formula_unit": 3.0, "magnetisation_T": 0.18, "site_moments_μB": {"Co": 2.65}, "with_spin_orbit": {"sizes_of_spin_moments_μB": {"Co": 2.65}, "net_spin_moment_μB_per_formula_unit": 3.0}, "without_it_on_the_same_k_points": {"sizes_of_spin_moments_μB": {"Co": 2.65}, "net_spin_moment_μB_per_formula_unit": 3.0}, "list_of_orders": [{"order": "parallel spins", "energy_meV_per_magnetic_atom": 0}, {"order": "spins opposed in none of the Co–Co pairs at 4.93 Å, none at 5.36 Å and all at 8.70 Å", "energy_meV_per_magnetic_atom": 0.0}, {"order": "spins opposed in all of the Co–Co pairs at 4.93 Å, none at 5.36 Å and all at 8.70 Å", "energy_meV_per_magnetic_atom": 0.1}, {"order": "spins opposed in all of the Co–Co pairs at 4.93 Å, all at 5.36 Å and all at 8.70 Å", "energy_meV_per_magnetic_atom": 0.1}]}, "ground_state": {"method": "r²SCAN+U+rVV10", "program": "dft", "energy_above_hull_meV_per_atom": 0}, "notes_on_the_results": {"notes": ["By their coarse meshes of k-points, the list's energies can be several meV off.", "The lowest orders that were compared lie within 1 meV per magnetic atom of each other, so in this method the crystal would order only below about 10 K, if at all, unless other pairs of spins couple more strongly.", "The magnetic order is undecided, since the lowest states are too close to rank with confidence. One of them has opposed spins and no net moment, and the values are for another.", "This is the lowest state found from 13 collinear starts. The list's distances and energies, per Co, are from rougher runs with fewer k-points, on the structure relaxed from parallel spins. With the full k-points, and relaxed only where that promised a gain, the best other state lies within 0.1 meV per Co of it. In the rougher runs, an opposed order at +0.1 meV per Co has a gap in r²SCAN+U+rVV10 that is 0.09 eV wider than parallel spins'. The list leaves out further states, from +0.1 up.", "The electrons with a U may settle in several states, and this is the lowest that a search found in this cell."]}}